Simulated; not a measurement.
{"title": "the dangling bond of (*Si)(*SiH)₂Si• taking F from SF₄, on Si(110), with one H on each top Si atom", "sort": "a dangling bond's halogenation", "process": "chemical etching, by neutral molecules or atoms in a vacuum, with no ions, light or solvent", "equation": "(*Si)(*SiH)₂Si• + SF₄(g) → (*Si)(*SiH)₂SiF + SF₃(g)", "notation": "A star marks an atom that is bound to the rest of the solid, a dot a dangling bond, and (g) one molecule or atom in the gas.", "surface": "Si(110), with one H on each top Si atom. On the reacting Si atom, H was taken off, which leaves a dangling bond.", "molecules": ["SF₄, sulfur tetrafluoride"], "series": [{"series": "A dangling bond takes a halogen from a molecule (the surface: Si(110), with one H on each top Si atom; the site: 1; the atom's end groups: none; the atom's bonds to the solid: 3)", "what_changes": "the etchant", "here": "SF₄"}, {"series": "A dangling bond takes a halogen from a molecule (the etchant: SF₄; the atom's end groups: none; the atom's bonds to the solid: 3)", "what_changes": "the surface and its site", "here": "Si(110), with one H on each top Si atom; site 1; (*Si)(*SiH)₂Si"}], "method": {"slab": "The slab was cut from the bulk crystal, with 5 atomic layers and an H-capped back. The lowest layer and its H are held. For this record DFT relaxed all but the 24 held atoms of the slab's 83 (Si₆₀H₂₃), in a periodic cell of 11.53 by 10.87 Å at 90° (1.25 nm²) that is 27.5 Å high. The cell's sides and the held atoms' places were set beforehand, with our DFT code, another plane-wave PAW code.", "dft": "Plane-wave PAW DFT in VASP 6.6.1, with a cutoff of 500 eV, a 2×2 mesh of k-points shifted from Γ by 0.5 and 0.5 of a step, Gaussian smearing of 0.01 eV and a dipole correction. Each gas is one molecule in a box, at the same cutoff. The PAW datasets are VASP's F_GW_new, H_GW, S_h and Si, whose projectors are applied in real space on slabs. Structures were converged on r²SCAN+rVV10's own forces, to 0.03 eV/Å unless a doubt says otherwise, by our optimiser, in which a learned potential only chooses the next point. Each energy is then a single point from a fresh start, with its total moment held at a whole number. Where a closed shell on a slab had orbitals that polarise easily, or a narrow gap, a start with opposed moments was tried too, and a triplet if that won, if the gap was narrow or, in r²SCAN+rVV10, if one atom had filled and empty levels close together. A molecule with a small gap was tried at other total moments. Other methods began from r²SCAN+rVV10's moments, and on a slab kept an open shell's total. The lowest state is given, and that search can miss a lower one. The values in HSE06-D3(BJ), rev-vdW-DF2 and RPBE are such single points on r²SCAN+rVV10's structures, and not those methods' own minima or saddles. RPBE has no dispersion term, so can put a state that dispersion binds, as it does a large adsorbed molecule, far too high. Short launches in RPBE start each run, seed its spins, and print the charges of r²SCAN+rVV10's orbitals, which they then hold still. Their energies and forces, of which VASP can warn, aren't used. HSE06's exact exchange is on VASP's coarser grid (PRECFOCK = Fast), which by an estimate puts about 1% of such cases off by 0.02 to 0.05 eV, or over 10% of a small value.", "search": "Paths were searched with the potential PET-MAD (PET-MAD-S 1.6, learned from r²SCAN without spin), with D3(BJ) added. From 2 choices of reacting atoms it relaxed 112 poses with the bonds half made, tried to climb from 16 of them to saddles, and drove the bonds from 10 other starts, and found 10 paths, repeats included. 4 of the lowest paths were then tried in DFT. The record gives one that runs downhill from the gas if there is one, and otherwise the lowest, preferring those without side reactions. Each saddle has a negative curvature in DFT, and was followed down on both sides. A lower path, or another reaction altogether, may exist. Any barrier between the gas and the path's start wasn't searched for in DFT. Beside those counts, a second search from 40 new starts, with another learned potential, offered DFT no further path. The lowest product was also sought by a second search, from new starts.", "clusters": "A value “on a cluster” is the slab's in HSE06-D3(BJ), plus the named method's less HSE06-D3(BJ)'s on H9F4SSi4, which is cut from each structure around the reacting atoms, with H on its 7 cut bonds. A gas is its own cluster. Those runs are PySCF's, all-electron and scalar-relativistic (X2C), with density fitting and no counterpoise correction. The functionals are in x2c-TZVPPall with added diffuse functions, and the VV10 and rVV10 terms are evaluated on densities that were converged without them. CCSD(T) is on restricted Hartree–Fock orbitals in x2c-TZVPPall, with a frozen core, and without the empty natural orbitals that MP2 and HSE06 hardly fill. MP2 adds those orbitals and the step to x2c-QZVPPall with diffuse functions, without extrapolating. Whatever the cluster leaves out, such as most of a molecule's binding by dispersion, stays the hybrid's. As a test of the cut, the change from r²SCAN+rVV10 to HSE06-D3(BJ) in the barrier differs by 0.02 eV between cluster and slab, or 5% of that value. In six steps of deposition, ωB97M-V's values on a cluster lay a mean 0.07 eV (6%) from its values on the whole slab in our DFT code, mostly binding more, and 0.19 eV (25%) for one adsorption.", "zero_point_terms": "They are harmonic, from the vibrations of 11 atoms at and around the reacting bonds, with all the others held. DFT's are from central differences of 0.03 Å, which soften the turning of an X–H, so that a free H₂'s or HF's reads up to about 200i cm⁻¹. "}, "known_errors": ["For five abstractions of H from silanes and germane by H or Br atoms in the gas, whose measured activation energies are 0.03 to 0.22 eV, r²SCAN+rVV10 and HSE06-D3(BJ) gave no barrier, and CCSD(T) on r²SCAN+rVV10's paths was 67% too low, so all missed our mark. These checks, and any counts of repeated searches, are from calculations in our DFT code, another code. The quickest 26 of 28 steps that were searched afresh in both codes had the same sort of outcome, though in one a search found only a part of the path. Their r²SCAN+rVV10 barriers and other energies differed by a mean 0.018 eV (under 2%), and by at most 0.05 eV but for two reaction energies (0.13 and 0.28 eV), whose searches probably found different products. The other 2 weren't compared.", "In a random 44 steps with a whole barrier, a harder search from another seed moved that by a mean 0.04 eV (3%), and lowered no highest saddle by over 0.05 eV, but in two it found only a barrier 0.3 or 0.5 eV (5 or 48%) higher. Of eight with a partial or stray path, it lowered one by 1.05 eV (75% of those barriers' mean). Of 11 with no barrier, it gave a saddle in one. ", "Energies are electronic ones, extrapolated to no smearing, with no zero-point, thermal or entropy terms and no spin–orbit coupling. They hold for this slab and coverage, and the slab's size wasn't varied for this case."], "doubts": ["Semilocal DFT spreads an unpaired electron too widely, which usually lowers a radical's barriers, and can remove them.", "Some of these results are doubtful; see the notes after them."], "reacting_bonds": {"mechanism_searched": "The reacting Si atom takes F from the molecule, whose rest leaves as a radical.", "site_and_mechanism": "directly", "bonds_to_form": ["Si49–F87"], "bonds_to_break": ["F87–S84"]}, "outcome": "One saddle was found on the path.", "values": [{"quantity": "barrier", "definition": "The energy of the saddle less that of the adsorbed complex. The path itself starts 0.09 eV above the latter, and no barrier between those two was calculated.", "eV": {"r²SCAN+rVV10": 0.42, "CCSD(T) on a cluster": 0.51, "HSE06-D3(BJ)": 0.48, "rev-vdW-DF2": 0.29, "RPBE": 0.31, "ωB97M-V on a cluster": 0.42}, "agreement": "The slab's 3 methods with dispersion span 0.19 eV, or 45% of r²SCAN+rVV10's value.", "zero_point_term_to_add_eV": {"r²SCAN+rVV10": -0.04}}, {"quantity": "saddle's energy from the gas", "definition": "The energy of the saddle less that of the reactants apart. It's negative where the saddle lies below the gas's level.", "eV": {"r²SCAN+rVV10": -0.07, "CCSD(T) on a cluster": 0.38, "HSE06-D3(BJ)": 0.16, "rev-vdW-DF2": -0.16, "RPBE": 0.55, "ωB97M-V on a cluster": 0.23}, "agreement": "The slab's 3 methods with dispersion disagree on the sign, and span 0.32 eV. RPBE, without dispersion, has the opposite sign to r²SCAN+rVV10. CCSD(T) on a cluster has the opposite sign to r²SCAN+rVV10. ωB97M-V on a cluster has the opposite sign to r²SCAN+rVV10.", "zero_point_term_to_add_eV": {"r²SCAN+rVV10": -0.03}}, {"quantity": "reverse barrier", "definition": "The energy of the saddle less that of the path's end.", "eV": {"r²SCAN+rVV10": 1.86, "CCSD(T) on a cluster": 2.26, "HSE06-D3(BJ)": 1.99, "rev-vdW-DF2": 1.78, "RPBE": 2.21, "ωB97M-V on a cluster": 2.14}, "agreement": "The slab's 3 methods with dispersion span 0.21 eV, or 11% of r²SCAN+rVV10's value.", "zero_point_term_to_add_eV": {"r²SCAN+rVV10": 0.01}}, {"quantity": "largest rise", "definition": "Each method's own largest rise from one state to a later one, between the reactants and the products, among the states that it calculated. In r²SCAN+rVV10 it's from the adsorbed complex to the saddle.", "eV": {"r²SCAN+rVV10": 0.42, "CCSD(T) on a cluster": 0.51, "HSE06-D3(BJ)": 0.48, "rev-vdW-DF2": 0.29, "RPBE": 0.55, "ωB97M-V on a cluster": 0.42}, "agreement": "The slab's 3 methods with dispersion span 0.19 eV, or 45% of r²SCAN+rVV10's value.", "zero_point_term_to_add_eV": {"r²SCAN+rVV10": -0.04}}, {"quantity": "adsorption energy", "definition": "The energy of the adsorbed complex less that of the reactants apart. It's negative where the gas binds, before any of its bonds parts. In that state it already has a chemical bond to the surface (Si49–S84 at 2.57 Å). Only places near the reacting sites were searched.", "eV": {"r²SCAN+rVV10": -0.49, "CCSD(T) on a cluster": -0.13, "HSE06-D3(BJ)": -0.31, "rev-vdW-DF2": -0.45, "RPBE": 0.24, "ωB97M-V on a cluster": -0.19}, "agreement": "The slab's 3 methods with dispersion agree on the sign, and span 0.18 eV, or 37% of r²SCAN+rVV10's value. RPBE, without dispersion, has the opposite sign to r²SCAN+rVV10.", "zero_point_term_to_add_eV": {"r²SCAN+rVV10": 0.01}}, {"quantity": "reaction energy", "definition": "The energy of the products apart less that of the reactants apart. It's negative where the step releases energy. The surface after was relaxed from this path's end, and may not be in its lowest form.", "eV": {"r²SCAN+rVV10": -1.73, "CCSD(T) on a cluster": -1.69, "HSE06-D3(BJ)": -1.63, "rev-vdW-DF2": -1.73, "RPBE": -1.73, "ωB97M-V on a cluster": -1.71}, "agreement": "The slab's 3 methods with dispersion agree on the sign, and span 0.10 eV, or 6% of r²SCAN+rVV10's value. RPBE, without dispersion, has the same sign as r²SCAN+rVV10.", "zero_point_term_to_add_eV": {"r²SCAN+rVV10": -0.04}}, {"quantity": "reaction energy before anything leaves", "definition": "The energy of the path's end less that of the reactants apart.", "eV": {"r²SCAN+rVV10": -1.94, "CCSD(T) on a cluster": -1.87, "HSE06-D3(BJ)": -1.83, "rev-vdW-DF2": -1.94, "RPBE": -1.66, "ωB97M-V on a cluster": -1.91}, "agreement": "The slab's 3 methods with dispersion agree on the sign, and span 0.11 eV, or 6% of r²SCAN+rVV10's value. RPBE, without dispersion, has the same sign as r²SCAN+rVV10.", "zero_point_term_to_add_eV": {"r²SCAN+rVV10": -0.04}}, {"quantity": "desorption energy of what leaves", "definition": "The energy of the products apart less that of the path's end. It includes the surface's relaxation afterwards, and no barrier to it was searched for.", "eV": {"r²SCAN+rVV10": 0.21, "CCSD(T) on a cluster": 0.19, "HSE06-D3(BJ)": 0.2, "rev-vdW-DF2": 0.21, "RPBE": -0.07, "ωB97M-V on a cluster": 0.2}, "agreement": "The slab's 3 methods with dispersion agree on the sign, and span 0.01 eV, or 5% of r²SCAN+rVV10's value. RPBE, without dispersion, has the opposite sign to r²SCAN+rVV10.", "zero_point_term_to_add_eV": {"r²SCAN+rVV10": -0.01}}], "rate_constants": {"about": "log₁₀ of rates in s⁻¹ over one saddle at one site, by harmonic transition-state theory. Each takes its method's energies, and r²SCAN+rVV10's quantum vibrations of the atoms that the zero-point terms cover, with those under 50 cm⁻¹ raised to that. The spread is that of the methods with dispersion. It isn't the whole error, since tunnelling, other paths, anharmonic motion and the other atoms' entropy are left out. None is given where a barrier is too low for the theory, or from a molecule that the method binds by under 3kT. They haven't been checked against measurements, and aren't rates of growth or etching.", "tables": [{"of": "From the gas over the saddle. It's for a free site and an ideal gas at 1 Torr, and holds while adsorbed molecules mostly desorb again. None is given where they would mostly fill the site.", "rates": [{"celsius": 25, "log10_per_second": {"r²SCAN+rVV10": 2.4, "CCSD(T) on a cluster": -5.3, "HSE06-D3(BJ)": -1.6, "rev-vdW-DF2": 3.9, "RPBE": -8.2, "ωB97M-V on a cluster": -2.8}, "spread_in_decades": 9.2}, {"celsius": 250, "log10_per_second": {"r²SCAN+rVV10": 2.1, "CCSD(T) on a cluster": -2.2, "HSE06-D3(BJ)": -0.1, "rev-vdW-DF2": 3.0, "RPBE": -3.9, "ωB97M-V on a cluster": -0.8}, "spread_in_decades": 5.2}, {"celsius": 600, "log10_per_second": {"r²SCAN+rVV10": 2.2, "CCSD(T) on a cluster": -0.4, "HSE06-D3(BJ)": 0.9, "rev-vdW-DF2": 2.8, "RPBE": -1.4, "ωB97M-V on a cluster": 0.5}, "spread_in_decades": 3.2}]}, {"of": "From the adsorbed complex over the saddle. The molecule can desorb instead, so this doesn't rank gases by how readily they react.", "rates": [{"celsius": 25, "log10_per_second": {"r²SCAN+rVV10": 6.2, "CCSD(T) on a cluster": 4.6, "HSE06-D3(BJ)": 5.2, "rev-vdW-DF2": 8.3, "RPBE": null, "ωB97M-V on a cluster": 6.1}, "spread_in_decades": 3.7}, {"celsius": 250, "log10_per_second": {"r²SCAN+rVV10": 9.1, "CCSD(T) on a cluster": null, "HSE06-D3(BJ)": 8.6, "rev-vdW-DF2": 10.3, "RPBE": null, "ωB97M-V on a cluster": 9.1}}, {"celsius": 600, "log10_per_second": {"r²SCAN+rVV10": 10.7, "CCSD(T) on a cluster": null, "HSE06-D3(BJ)": 10.4, "rev-vdW-DF2": 11.4, "RPBE": null, "ωB97M-V on a cluster": null}}]}, {"of": "Backwards from the path's end over the saddle. The molecule can desorb instead, so this doesn't rank gases by how readily they react.", "rates": [{"celsius": 25, "log10_per_second": {"r²SCAN+rVV10": -20.2, "CCSD(T) on a cluster": -26.9, "HSE06-D3(BJ)": -22.3, "rev-vdW-DF2": -18.8, "RPBE": null, "ωB97M-V on a cluster": -24.9}, "spread_in_decades": 8.1}, {"celsius": 250, "log10_per_second": {"r²SCAN+rVV10": -6.8, "CCSD(T) on a cluster": -10.5, "HSE06-D3(BJ)": -8.0, "rev-vdW-DF2": -6.0, "RPBE": null, "ωB97M-V on a cluster": -9.4}, "spread_in_decades": 4.5}]}]}, "notes": ["A separate search over sites and conformers found no product of this equation alone that lies more than 0.05 eV below this path's.", "HSE06-D3(BJ)'s values, and any that build on them, are less sure for the path's end, where r²SCAN+rVV10's gap is under 0.3 eV, since exact exchange on so few k-points can open a false gap."], "states": {"about": "All of these are r²SCAN+rVV10's, unless a key names another method. An atom's number is its place in the cell, and a bonded neighbour is any atom within about 1.3 times the sum of the covalent radii, which at a saddle can be a mere contact. Energies count from the surface before the step, with any arriving gas far away. An imaginary wavenumber is from DFT's curvature along a direction that the optimiser's model gave, so its size is roughly a lower limit. Stiff vibrations are the harmonic ones above 1300 cm⁻¹, of the atoms around the reacting bonds alone. An atom's moment is that within its Voronoi cell. A slab's gap and edges are those of the whole thin slab at its k-points, surface states and underside included, so they aren't the material's own. Those points omit Γ, so they can overstate even the slab's gap, and serve only to compare states. Where a molecule has no bound empty level, its LUMO is a state of its box. The dipole is the whole cell's, and is positive where its positive end is on top. Bader's charges are left out where their basins were doubtful, and on a slab with covalent bonds between like atoms, where their signs can mislead. Hirshfeld's are on another scale, and are usually several times smaller. ", "in_order": [{"state": "the surface before the step", "is": "a minimum", "stiff_vibrations_per_cm": [2150, 2152], "bonded_neighbours_Å": {"Si49": "Si58 2.33, Si56 2.33, Si46 2.33"}, "hirshfeld_charges_e": {"Si49": 0.02}, "moments_muB": {"cell": 1.0, "Si49": 0.66}, "gap_eV": {"r²SCAN+rVV10": 1.21, "HSE06-D3(BJ)": 1.57}, "band_edges_from_the_vacuum_eV": {"r²SCAN+rVV10": {"highest_filled": -5.07, "lowest_empty": -3.87}, "HSE06-D3(BJ)": {"highest_filled": -5.28, "lowest_empty": -3.71}}, "dipole_e_Å": -0.01}, {"state": "the arriving gas", "is": "a molecule of SF₄", "lengths_Å": {"F87–S84": 1.67}, "bonded_neighbours_Å": {"S84": "F85 1.56, F86 1.56, F87 1.67, F88 1.67", "F87": "S84 1.67"}, "hirshfeld_charges_e": {"S84": 0.54, "F87": -0.2}, "homo_lumo_gap_eV": {"r²SCAN+rVV10": 5.7, "HSE06-D3(BJ)": 7.05}}, {"state": "the adsorbed complex", "is": "a minimum off the path, the lowest that was found with the gas whole, which may lie at another site", "energy_eV": -0.49, "lengths_Å": {"F87–S84": 1.68, "S84–Si49": 2.57, "F85–Si49": 2.96}, "stiff_vibrations_per_cm": [2166, 2167], "bonded_neighbours_Å": {"Si49": "Si58 2.33, Si56 2.33, Si46 2.35, S84 2.57", "S84": "F85 1.59, F86 1.62, F88 1.68, F87 1.68, Si49 2.57", "F85": "S84 1.59", "F87": "S84 1.68"}, "hirshfeld_charges_e": {"Si49": 0.04, "S84": 0.46, "F85": -0.09, "F87": -0.16}, "moments_muB": {"cell": 1.0, "Si49": 0.31, "S84": 0.3}, "gap_eV": {"r²SCAN+rVV10": 1.04, "HSE06-D3(BJ)": 1.48}, "dipole_e_Å": -0.42, "other_bonds_since_the_reactants": "Si49–S84 formed"}, {"state": "the path's start", "is": "a minimum", "energy_eV": -0.4, "lengths_Å": {"Si49–F87": 3.29, "F87–S84": 1.68}, "other_bonds_since_the_reactants": "Si49–S84 formed"}, {"state": "the saddle", "is": "a saddle", "energy_eV": -0.07, "lengths_Å": {"Si49–F87": 2.31, "F87–S84": 1.89}, "angles_deg": {"S84–F87–Si49": 74}, "imaginary_wavenumber_per_cm": 219, "stiff_vibrations_per_cm": [2155, 2163], "bonded_neighbours_Å": {"Si49": "Si56 2.33, Si58 2.33, Si46 2.35, S84 2.55", "S84": "F86 1.60, F88 1.63, F85 1.64, F87 1.89, Si49 2.55", "F87": "S84 1.89"}, "hirshfeld_charges_e": {"Si49": 0.08, "S84": 0.45, "F87": -0.19}, "moments_muB": {"cell": 1.0, "S84": 0.36, "Si49": 0.22, "F85": 0.11}, "gap_eV": {"r²SCAN+rVV10": 1.06, "HSE06-D3(BJ)": 1.58}, "dipole_e_Å": -0.32}, {"state": "the path's end", "is": "a minimum", "energy_eV": -1.94, "lengths_Å": {"Si49–F87": 1.63, "F87–S84": 3.03}, "stiff_vibrations_per_cm": [2150, 2157], "bonded_neighbours_Å": {"Si49": "F87 1.63, Si56 2.35, Si58 2.35, Si46 2.35", "S84": "F86 1.58, F85 1.67, F88 1.69", "F87": "Si49 1.63"}, "hirshfeld_charges_e": {"Si49": 0.16, "S84": 0.46, "F87": -0.19}, "moments_muB": {"cell": 1.0, "S84": 0.67, "F85": 0.12, "F88": 0.12}, "gap_eV": {"r²SCAN+rVV10": 0.26, "HSE06-D3(BJ)": 0.82}, "dipole_e_Å": -0.06}, {"state": "the surface after the step", "is": "a minimum", "lengths_Å": {"Si49–F87": 1.62}, "stiff_vibrations_per_cm": [2147, 2150], "bonded_neighbours_Å": {"Si49": "F87 1.62, Si56 2.34, Si58 2.34, Si46 2.35", "F87": "Si49 1.62"}, "hirshfeld_charges_e": {"Si49": 0.18, "F87": -0.19}, "gap_eV": {"r²SCAN+rVV10": 2.08, "HSE06-D3(BJ)": 2.51}, "band_edges_from_the_vacuum_eV": {"r²SCAN+rVV10": {"highest_filled": -5.45, "lowest_empty": -3.37}, "HSE06-D3(BJ)": {"highest_filled": -5.69, "lowest_empty": -3.18}}, "dipole_e_Å": -0.1}, {"state": "the leaving gas", "is": "a molecule of SF₃", "bonded_neighbours_Å": {"S84": "F86 1.58, F88 1.67, F85 1.67"}, "hirshfeld_charges_e": {"S84": 0.45}, "moments_muB": {"molecule": 1.0, "S84": 0.67, "F85": 0.13, "F88": 0.13}, "homo_lumo_gap_eV": {"r²SCAN+rVV10": 2.12, "HSE06-D3(BJ)": 3.3}}]}, "structures": {"about": "Positions in Å of the reacting groups and the atoms that hold them, with the vacuum along +z. The minima and saddles are r²SCAN+rVV10's. The slab is periodic in its plane, so two bonded atoms may be printed a cell apart.", "the path's start": "Si46 5.76 2.70 13.00; Si49 5.76 4.20 14.81; Si56 3.81 5.46 14.87; Si58 7.71 5.47 14.86; S84 5.90 3.42 17.35; F85 6.04 3.07 18.92; F86 4.31 3.44 17.44; F87 5.79 1.77 17.04; F88 5.88 5.04 17.76", "the saddle": "Si46 5.77 2.71 12.97; Si49 5.76 4.20 14.79; Si56 3.80 5.47 14.86; Si58 7.72 5.46 14.84; S84 5.96 3.65 17.26; F85 6.08 2.56 18.48; F86 4.37 3.46 17.34; F87 5.91 2.25 16.00; F88 5.83 4.93 18.26", "the path's end": "Si46 5.76 2.71 12.94; Si49 5.76 4.10 14.83; Si56 3.83 5.44 14.87; Si58 7.69 5.43 14.87; S84 5.92 4.74 18.70; F85 5.85 3.20 19.34; F86 4.38 4.62 18.38; F87 5.76 3.13 16.14; F88 5.78 6.39 18.39"}, "notes_on_the_results": {"doubts": ["The relaxation of the leaving gas ran out of steps, with a largest force of 0.04 eV/Å."]}, "run_times": ["search for the step's paths with the learned potential PET-MAD and D3(BJ) (88 atoms): 1,584 s on 16 vCPUs (AMD EPYC).", "starts for a second search with the learned potential PET-MAD and D3(BJ) (88 atoms): 308 s on 8 vCPUs (AMD EPYC).", "searches for saddles and their ends with a learned potential, and not DFT (88 atoms): 22 s on one shared H100.", "search for the lowest product with the learned potential PET-MAD and D3(BJ) (88 atoms): 156 s on 16 vCPUs (AMD EPYC).", "first guesses at the step's saddles with the learned potential PET-MAD and D3(BJ) (88 atoms): 140 s on 16 vCPUs (Intel Xeon).", "relaxations with a learned potential, and not DFT (84 atoms): 12 s on one shared H100.", "checks of the proposed structures with the learned potential PET-MAD and D3(BJ) (88 atoms): 44 s on 8 vCPUs (AMD EPYC).", "single points of a molecule or a capped cluster in HSE06-D3(BJ), ωB97M-V, r²SCAN+rVV10, in a triple-zeta basis, in PySCF, 7 runs (4 to 18 atoms): 43 to 482 s each on 8 vCPUs (AMD EPYC, Intel Xeon).", "CCSD(T) of a molecule or a capped cluster in a triple-zeta basis, with MP2 in a quadruple-zeta one, in PySCF, 2 runs (4 to 13 atoms): 79 to 196 s each on 16 vCPUs (AMD EPYC, Intel Xeon).", "CCSD(T) of a molecule or a capped cluster in a triple-zeta basis, with MP2 in a quadruple-zeta one, in PySCF, 2 runs (5 to 14 atoms): 57 to 99 s each on 8 vCPUs (AMD EPYC).", "CCSD(T) of a molecule or a capped cluster in a triple-zeta basis, with MP2 in a quadruple-zeta one, in PySCF, 3 runs (18 atoms): 4,088 to 5,526 s each on 32 vCPUs (AMD EPYC, Intel Xeon)."]}